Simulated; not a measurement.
{"formula": "BaHgSe2", "space_group": "Pmc2_1", "property": "relaxed structure and ground state", "method": {"name": "BEEF-vdW", "program": "VASP 6.6.1", "in_general": "The crystal is relaxed with density functional theory in VASP, a plane-wave PAW code, using BEEF-vdW, a nonlocal van der Waals functional that was trained on molecules, solids and surfaces, with spin. DFT starts from a learned potential's guess (PET-MAD or PET-OMat) where that lies near the starting structure, and from the starting structure too where the guess goes far. A few collinear magnetic orders are tried wherever a moment survives, and the relaxation keeps the starting symmetry unless such an order lowers it. All this is at 0 K, for perfectly ordered crystals, without zero-point energy, spin–orbit coupling or a Hubbard U. VASP gives the energies, forces and stresses, and our own optimiser moves the atoms and the cell, with the stress corrected for the finite cutoff."}, "structure": {"cell": {"a": 4.471, "b": 15.282, "c": 7.795}, "sites": [["Ba", "2a", 0, 0.1007, 0], ["Ba", "2a", 0, 0.3896, 0.327], ["Hg", "2b", 0.5, 0.1438, 0.5044], ["Hg", "2b", 0.5, 0.3533, 0.8441], ["Se", "2a", 0, 0.226, 0.6232], ["Se", "2b", 0.5, 0.0165, 0.2758], ["Se", "2b", 0.5, 0.2608, 0.1129], ["Se", "2b", 0.5, 0.4708, 0.6156]], "relaxed_in": "BEEF-vdW", "starting_structure": "a measured one from the Crystallography Open Database", "before_relaxation": {"space_group": "Pmc2_1", "cell": {"a": 4.358, "b": 14.881, "c": 7.59}, "sites": [["Ba", "2a", 0, 0.1017, 0], ["Ba", "2a", 0, 0.3917, 0.322], ["Hg", "2b", 0.5, 0.1423, 0.5058], ["Hg", "2b", 0.5, 0.3504, 0.8371], ["Se", "2a", 0, 0.2247, 0.6183], ["Se", "2b", 0.5, 0.0166, 0.2766], ["Se", "2b", 0.5, 0.2608, 0.1106], ["Se", "2b", 0.5, 0.4703, 0.612]]}}, "values": {"volume_Å3_per_atom": 33.29, "density_g_per_cm3": 6.18, "formation_energy_eV_per_atom": -1.15, "band_gap_eV": 0.94, "least_direct_gap_eV": 0.97, "magnetic_order": "none"}, "measured": ["Measured at 153 K: a = 4.358 Å, b = 14.881 Å and c = 7.590 Å (Li et al., Journal of the American Chemical Society, 2016; COD 4125072). The relaxed volume is 8.2% larger. In the measured cell, the relaxed fractional coordinates put every atom within 0.06 Å of its measured place."], "notes_on_the_results": {"notes": ["Relaxed BaHgSe₂: space group Pmc2_1, 16 atoms in the primitive cell, 33.29 Å³ per atom, 6.18 g/cm³", "Neighbours: Ba1 has 7 Se at 3.35 to 3.51 Å. Ba2 has 7 Se (1 at 3.40, 4 at 3.41 and 2 at 3.50 Å). Hg1 has 4 Se (1 at 2.64, 2 at 2.73 and 1 at 3.24 Å) [HgSe₄, with angles of 83, 97, 110 and 125°; 1 more Se at 3.54 Å]. Hg2 has 2 Se at 2.53 Å (169° apart) [3 more Se at 3.42 to 3.43 Å]. Se1 has 2 Hg at 2.73 Å (110° apart) and 2 Ba at 3.40 and 3.51 Å. Se2 has 2 Hg at 2.64 and 3.24 Å and 4 Ba (2 at 3.35 and 2 at 3.36 Å). Se3 and Se4 have 1 Hg at 2.53 Å and 4 Ba at 3.41 to 3.50 Å.", "Formation energy: −1.150 eV per atom, from bcc Ba (space group Im-3m), fcc Hg (space group Fm-3m, not its usual form; BEEF-vdW hardly binds mercury, so this is a much expanded insulator, and not the metal) and trigonal Se (space group P3_121).", "Magnetism: no moments survive from a start with parallel spins.", "Band gap (BEEF-vdW): 0.94 eV, indirect, from a point near k = (0.05, 0, 0) to the zone-boundary point k = (0, 0.5, 0). At their nearest, the two edges' k-points lie 0.22 Å⁻¹ apart. The least direct gap is 0.97 eV, at the zone-boundary point k = (0, 0.5, 0). Here k is in the reciprocal axes of the conventional cell."]}, "run_times": {"this_calculation": ["VASP, BEEF-vdW single point, 2 runs (16 atoms): 1.8 min (8 k-points, spin-polarised, light settings) and 3.6 min (48 k-points) on 32 vCPUs (AMD EPYC).", "The learned potential PET-OMat, finite-difference Hessian to precondition DFT's relaxation (16 atoms): 10 s on 4 vCPUs (AMD EPYC).", "VASP, BEEF-vdW relaxation (16 atoms, 8 k-points, 4 steps): 4.2 min on 32 vCPUs (AMD EPYC).", "VASP, BEEF-vdW single point with band energies (16 atoms, 40 k-points, bands at 101 k-points): 7.0 min on 32 vCPUs (AMD EPYC).", "Together these used 8.9 vCPU-hours."]}}